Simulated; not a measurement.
{"material": "amorphous Fe₆₈B₂₃Nb₉", "nominal_atomic_percent": {"B": 23.0, "Fe": 68.0, "Nb": 9.0}, "how_its_cells_were_made": "The learned potential PET-OMat-S 1.0 cooled 4 melts of about 100 atoms (starting temperature 2900 to 3400 K) at 80 to 93 K/ps, with its pressure corrected to DFT's, to 45% of their starting temperature, and then to 300 K in a few ps. VASP, in r²SCAN at one k-point, with collinear spin from a ferromagnetic start, then relaxed each glass's atoms and volume at 0 K. So fast a quench leaves more disorder than a real glass has, and the composition may really crystallise or unmix.", "cell": "Number 1 of 4. One cell's values scatter about the glass's.", "atoms_in_the_cell": {"B": 23, "Fe": 68, "Nb": 9}, "structure": {"method": "A learned potential's quench, relaxed in r²SCAN by VASP.", "cubic_cell_side_angstrom": 10.293, "positions_angstrom": {"B": [[3.67, 0.79, 2.09], [0.37, 5.67, 6.22], [7.14, 3.55, 9.71], [2.95, 3.35, 9.69], [5.3, 8.51, 3.86], [3.79, 9.3, 4.6], [9.05, 1.17, 1.84], [8.38, 0.52, 6.82], [4.75, 3.82, 2.0], [5.53, 2.38, 6.63], [1.01, 1.04, 5.03], [4.16, 6.78, 2.22], [5.74, 5.17, 4.85], [1.58, 8.81, 8.25], [3.3, 8.63, 6.13], [0.45, 8.49, 1.44], [8.01, 7.97, 2.77], [0.85, 4.05, 5.48], [1.7, 2.49, 8.84], [0.14, 7.1, 5.28], [2.72, 4.29, 5.09], [8.71, 6.42, 9.86], [6.04, 8.36, 7.76]], "Fe": [[0.24, 6.53, 0.58], [10.04, 9.03, 6.98], [7.16, 9.48, 3.97], [3.19, 1.24, 10.2], [7.19, 10.18, 1.39], [4.68, 9.86, 0.78], [9.22, 3.35, 2.45], [6.22, 8.74, 9.73], [3.84, 2.2, 7.98], [4.04, 5.16, 8.79], [4.31, 0.69, 5.96], [6.88, 6.94, 4.35], [5.9, 1.29, 9.63], [5.19, 0.26, 3.52], [9.83, 3.24, 8.89], [5.64, 5.49, 2.71], [4.9, 3.39, 10.28], [9.98, 10.22, 0.56], [0.83, 4.83, 2.12], [2.49, 2.42, 5.9], [4.08, 7.11, 7.48], [1.71, 7.41, 6.74], [4.38, 4.42, 6.41], [9.36, 9.54, 2.71], [1.15, 0.36, 9.0], [7.64, 8.91, 6.4], [8.95, 8.15, 4.66], [1.56, 5.9, 4.44], [2.96, 2.79, 1.77], [2.81, 0.87, 3.99], [1.49, 3.16, 3.73], [9.36, 4.12, 6.73], [6.03, 7.93, 1.99], [1.8, 0.02, 1.81], [7.74, 2.33, 7.8], [9.38, 2.64, 4.81], [2.09, 8.81, 0.11], [8.13, 1.98, 0.3], [3.28, 4.91, 3.11], [5.41, 1.78, 1.7], [2.21, 6.81, 9.13], [3.45, 5.17, 0.81], [6.24, 6.36, 6.8], [7.95, 7.6, 8.38], [6.83, 3.72, 1.53], [9.27, 0.24, 4.99], [6.88, 1.27, 5.4], [2.0, 10.19, 6.56], [10.05, 7.14, 2.89], [9.56, 5.17, 4.3], [2.12, 7.09, 2.08], [6.96, 3.95, 6.09], [1.36, 4.59, 10.03], [6.19, 0.34, 7.49], [8.12, 5.93, 2.05], [10.2, 8.24, 9.31], [0.28, 1.21, 3.15], [3.62, 8.85, 2.61], [5.4, 8.81, 5.9], [10.17, 6.02, 8.31], [7.93, 5.03, 8.34], [8.95, 4.49, 0.31], [8.63, 6.45, 6.3], [7.56, 1.64, 3.17], [4.19, 7.46, 0.21], [7.4, 4.19, 3.83], [8.41, 8.1, 0.73], [5.85, 3.8, 8.17]], "Nb": [[8.35, 10.2, 9.01], [6.34, 5.95, 10.14], [3.97, 6.82, 4.73], [1.92, 4.46, 7.48], [1.37, 8.87, 4.29], [0.61, 2.31, 0.73], [4.83, 3.01, 4.22], [0.15, 1.68, 7.08], [3.88, 9.51, 8.4]]}}, "density": {"method": "The volume that VASP's r²SCAN gave after the learned potential's quench.", "known_error": "Against 31 measured amorphous metals it was 3% high on average, and its root-mean-square error in a change was 9%.", "g_per_cm3": 7.43}}